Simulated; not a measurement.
{"formula": "Co3Si", "space_group": "P6_3/mmc", "property": "pair of antisites", "of": {"defect": "Co and Si on each other's sites", "charge": 0}, "method": {"name": "r²SCAN supercell, relaxed in a fixed cell", "program": "dft", "known_error": "It wasn't checked against measurement; in seven tests a larger cell changed it by up to 0.34 eV, and may change it by more where the two atoms aren't neighbours or leave their sites."}, "notes": ["Those differ slightly, which adds to the error of any difference between the runs, and can by itself fail a check.", "Two nearby atoms of unlike elements, from among Co and Si, were exchanged in a ferromagnetic supercell of 64 atoms that repeats every 9.5 Å, and all atoms were relaxed in the fixed cell.", "The remaining notes are on the crystal's structure and ground state.", "A real form can lie above another if it is made at high pressure or temperature. DFT can also misrank two forms, as r²SCAN puts rutile above anatase, and hcp Co above bcc.", "r²SCAN puts the magnetic metals Cr, Fe and Co too low in energy beside many of their compounds, so one that has been made can seem unstable, most of all where that element is among its competing phases.", "r²SCAN can give a metal moments that are too large, or that the real one lacks, and can choose the wrong order."], "structure": {"cell": {"a": 4.908, "c": 4.06}, "sites": [["Co", "6h", 0.8311, 0.6622, 0.25], ["Si", "2c", "1/3", "2/3", 0.25]], "relaxed_in": "r²SCAN", "starting_structure": "a calculated one from the Materials Project"}, "values": {"energy_to_exchange_two_nearby_atoms_eV": 0.07}, "ground_state": {"method": "r²SCAN", "program": "dft", "energy_above_hull_meV_per_atom": 96, "magnetic_order": "ferromagnetic"}, "notes_on_the_results": {"notes": ["The cheapest pair is Co–Si (2.45 Å), whose exchange takes 0.07 eV.", "The mean distance to the atoms that were nearest to each site goes from 2.47 to 2.46 Å with Si on Co's site (9 Co and 3 Si, which end at 2.32 to 2.78 Å) and from 2.46 to 2.46 Å with Co on Si's site (1 Si and 11 Co, which end at 2.32 to 2.56 Å). The distances that shorten by 0.4 Å or more, to under 3.6 Å, are 2 Co–Co from 3.47 to 2.90 Å.", "The exchanged atoms' moments: Co +1.7 μB, against +1.4 on its own site. Each is counted in a sphere whose size follows the atom's shortest bond, so part of a change can come from that. It changes the crystal's net moment by −1.94 μB.", "A learned potential (PET-OMat) gave DFT its first guesses, and found no other low minimum by pushing the atoms around this pair, leaving aside any in which it goes back. Also relaxed: Co–Si (2.46 Å), 0.17 eV higher. That comparison is only on the relaxation's coarser k-points.", "The remaining notes are on the crystal's structure and ground state.", "The crystal lies 96 meV per atom above another structure of this formula, one built by analogy with a form of Fe₃Si, in space group Fm-3m."]}, "run_times": {"this_property": ["The learned potential PET-OMat, relaxations of a supercell with an antisite pair (64 atoms, 2 defect positions): 28 s on 16 vCPUs (Intel Xeon).", "r²SCAN relaxation in a fixed cell, 3 runs (64 atoms, 3×3×3 k-mesh, spin-polarised): from 3.4 min (5 steps) to 9.3 min (8 steps) on 16 vCPUs (AMD EPYC), summing to 20 min.", "r²SCAN single point, 2 runs (64 atoms, 3×3×3 k-mesh, spin-polarised): 10 to 22 min each on 16 vCPUs (AMD EPYC).", "r²SCAN single point, 2 runs (8 atoms, spin-polarised): 11 s (216 k-points) and 53 s (1,728 k-points) on 4 vCPUs.", "r²SCAN single point, 2 runs (64 atoms, 6×6×6 k-mesh, spin-polarised): 18 to 22 min each on 16 vCPUs (AMD EPYC).", "Together these used 25 vCPU-hours.", "Its runs, timed or not, include those on the perfect crystal."]}}